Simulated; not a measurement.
{"formula": "CaScZn4", "space_group": "F-43m", "property": "orbital make-up of the electronic states", "method": {"name": "r²SCAN, with Löwdin's projections of the states", "program": "our DFT code", "known_error": "In our tests on 61 crystals, our DFT code and VASP agreed within 0.05 eV on a centre and 1 point on a share nine times in ten, but another choice of orbitals often changes a share by 10 to 60% of itself, and typically moves a centre by 0.1 eV, or by 0.3 for an early metal's d and 0.7 for a metal's p."}, "notes": ["Our DFT code projects the states on free atoms' orbitals, made orthogonal by Löwdin's method, and our own script averages over energy, so counts and shares are approximate.", "A shell's centre is the mean energy of the middle 80% of its filled states, over all its element's atoms, and its marks are the means around their 10% and 90% points. Its count includes its share of the bonds, so a formally empty shell has one too.", "In our tests against measurement (in arXiv:1505.05245 and arXiv:2007.11150), r²SCAN put the d states of Zn and Cd 1.6 to 3.2 eV too high.", "Energies are from the Fermi level, and states are counted down to −17 eV. A shell may have gaps between its marks, so its centre is a mean and needn't be a level. Weight in a distant band can pull a mark far out, and the centre too.", "Densities of states are of both spins, and are converged to about 5%, except beside narrow peaks and in dips. Those at the Fermi level are averaged over about 0.1 eV, so beside a steep edge they take in its tail.", "The empty d shell of Ca is projected on for the shares, and not for the counts.", "The d shells of Ca and Sc are wide enough to take in part of the neighbours' states, so their weight in the filled states and at the Fermi level can be too high."], "caution": "Some of these results are doubtful; see the notes after them.", "values": {"filled_shells": {"Sc 3d": {"electrons_per_atom": 2.2, "centre_eV": -1.28, "lower_mark_eV": -4.8, "upper_mark_eV": -0.2}, "Zn 3d": {"electrons_per_atom": 10.0, "centre_eV": -7.36, "lower_mark_eV": -7.8, "upper_mark_eV": -7.0}}, "states_at_the_fermi_level_per_eV_per_atom": 0.45, "mean_states_per_eV_per_atom_in_ranges_from_the_fermi_level": {"−1.5 to 0 eV": 0.51, "−0.3 to 0 eV": 0.48, "0 to 0.3 eV": 0.42, "0 to 1.5 eV": 0.7}, "shares_at_the_fermi_level_percent": {"Sc 3d": 40, "Ca 3d": 18, "Zn 3d": 1, "the rest": 40}, "states_at_the_fermi_level_per_eV_per_atom_of_its_element": {"Ca 3d": 0.49, "Sc 3d": 1.08, "Zn 3d": 0.01}}, "structure": {"cell": {"a": 7.541}, "sites": [["Ca", "4a", 0, 0, 0], ["Sc", "4c", 0.25, 0.25, 0.25], ["Zn", "16e", 0.624, 0.624, 0.624]], "relaxed_in": "r²SCAN", "starting_structure": "a calculated one from the Alexandria database"}, "ground_state": {"method": "r²SCAN", "program": "our DFT code", "energy_above_hull_meV_per_atom": 62, "magnetic_order": "none"}, "notes_on_the_results": {"notes": ["Within 1.5 eV of the Fermi level the density of states, per eV and atom and averaged over about 0.1 eV, is highest (1.19) at +0.75 eV. Within 1.5 eV of the Fermi level it is lowest (0.27) at the lower end of that range.", "The rest of the states lies in shells that aren't named, such as most elements' outer s, or in no orbital, as between the atoms. At the Fermi level it is so large that the named shells are a poor description. Most metals' empty p shells aren't projected on, so their neighbours' counts and shares take in part of that weight."]}, "run_times": {"this_property": ["Our DFT code, r²SCAN single point with density of states, 2 runs (6 atoms, 8×8×8 k-mesh, 15×15×15 k-mesh for the density of states): 47 s each on 4 vCPUs (Intel Xeon).", "Of these, the runs added for the analysis of the shells (methods run: r²SCAN) used 3.1 vCPU-minutes.", "Of these, the runs added for the analysis of the Fermi level (methods run: r²SCAN) used 3.1 vCPU-minutes.", "A calculation may also rest on runs that weren't added for it."]}}